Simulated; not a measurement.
{"formula": "Fr2Al2Sb3", "space_group": "C2/m", "property": "relaxed structure and formation energy", "method": {"name": "r²SCAN+rVV10", "program": "dft", "known_error": "On compounds with a large volume per atom in our tests, it missed measured formation enthalpies by 0.06 eV per atom and volumes by 1.7% on average."}, "notes": ["The values with spin–orbit coupling rest on a further run, with no atom moved. All the others leave it out.", "The hull is built from a list of measured and predicted phases of these elements, in the same method. Most of those were relaxed by a learned potential and then loosely by DFT, which in a few left the potential's cell as it was.", "The states at the Fermi level are averaged over about 0.1 eV.", "A label such as Fr1 counts that element's sites, in the structure's order.", "Our list of phases has no other structure of this formula, so none was compared.", "Nearly all the compounds of Fr from which the hull is built are copies of like elements' compounds, so a missing competing phase is likelier than usual.", "Francium has no stable isotope, so this crystal is radioactive."], "structure": {"cell": {"a": 20.466, "b": 4.585, "c": 13.401, "beta": 123.76}, "sites": [["Fr", "4i", 0.1343, 0, 0.4867], ["Fr", "4i", 0.2347, 0, 0.8502], ["Al", "4i", 0.0718, 0, 0.1253], ["Al", "4i", 0.4834, 0, 0.2116], ["Sb", "4i", 0.0808, 0, 0.9287], ["Sb", "4i", 0.3698, 0, 0.7448], ["Sb", "4i", 0.4432, 0, 0.3729]], "relaxed_in": "r²SCAN+rVV10", "before_relaxation": {"source": "a guess, made by putting other elements into another crystal's structure, with its cell estimated from like compounds, by learned potentials and a fit to DFT's volumes", "space_group": "C2/m", "cell": {"a": 20.615, "b": 4.638, "c": 13.474, "beta": 124.05}, "sites": [["Fr", "4i", 0.13, 0, 0.4831], ["Fr", "4i", 0.2348, 0, 0.8457], ["Al", "4i", 0.0707, 0, 0.1242], ["Al", "4i", 0.4808, 0, 0.2145], ["Sb", "4i", 0.0832, 0, 0.9282], ["Sb", "4i", 0.3715, 0, 0.7433], ["Sb", "4i", 0.4396, 0, 0.3746]]}}, "values": {"formation_energy_eV_per_atom": -0.375, "energy_above_hull_meV_per_atom": 31, "band_gap_eV": 0.0, "states_at_fermi_level_per_eV_per_atom": 0.22, "unenhanced_sommerfeld_coefficient_mJ_per_K2_per_mol_of_atoms": 0.52, "density_g_per_cm3": 5.5, "volume_Å3_per_atom": 37.34, "magnetic_order": "none", "formation_energy_with_spin_orbit_eV_per_atom": -0.38, "band_gap_with_spin_orbit_eV": 0.0, "states_at_fermi_level_with_spin_orbit_per_eV_per_atom": 0.23, "dimensions_of_bonding": 3, "is_polar": false, "nearest_neighbours_Å": {"Al–Sb": 2.71, "Fr–Sb": 3.74}, "neighbours": {"Fr1": "7 Sb (4 at 3.82, 2 at 4.03 and 1 at 4.08 Å), 3 Al (2 at 3.97 and 1 at 4.27 Å) and 3 Fr (1 at 4.10 and 2 at 4.58 Å) [1 more Sb at 4.81 Å]", "Fr2": "6 Sb at 3.74 to 3.98 Å, 5 Fr (1 at 4.10, 2 at 4.36 and 2 at 4.58 Å) and 2 Al at 4.43 Å", "Al1": "4 Sb (2 at 2.72, 1 at 2.74 and 1 at 2.79 Å) and 1 Al at 2.99 Å", "Al2": "4 Sb (1 at 2.71, 1 at 2.72 and 2 at 2.79 Å), 2 Al at 3.49 Å and 2 Fr at 3.97 Å", "Sb1": "4 Al (1 at 2.74 and 3 at 2.79 Å) and 3 Fr (1 at 3.84 and 2 at 3.98 Å)", "Sb2": "3 Al at 2.72 Å and 4 Fr (1 at 3.74, 2 at 3.82 and 1 at 4.08 Å)", "Sb3": "1 Al at 2.71 Å, 1 Sb at 2.86 Å (Al–Sb–Sb 123°) and 6 Fr (2 at 3.82, 2 at 3.92 and 2 at 4.03 Å)"}, "lowest_mixture_of_other_formulas": [{"formula": "AlSb", "space_group": "F-43m", "share_of_atoms": 0.429, "formation_energy_eV_per_atom": -0.238, "structure_is_from": "the Materials Project"}, {"formula": "Fr3AlSb2", "space_group": "Ibam", "share_of_atoms": 0.429, "formation_energy_eV_per_atom": -0.523, "structure_is_by_analogy": true}, {"formula": "FrSb", "space_group": "P2_1/c", "share_of_atoms": 0.143, "formation_energy_eV_per_atom": -0.56, "structure_is_by_analogy": true}], "energy_above_that_mixture_meV_per_atom": 31}, "notes_on_the_results": {"notes": ["DFT reaches this structure both by itself and after a learned potential has taken the relaxation's first steps. No distortion of lower symmetry was looked for, except any that an order of spins or orbitals brings, so the crystal may be unstable against one.", "The formation energy is relative to bcc Fr (a calculated form, as the solid has never been made), fcc Al and rhombohedral Sb.", "The relaxed crystal is itself among the listed phases, one built by analogy with a form of Cs₂Al₂Sb₃.", "No lower state came from starting with parallel or opposed spins.", "It has no gap, as the valence and conduction bands overlap, by at least 0.35 eV.", "With spin–orbit coupling it has no gap, as the valence and conduction bands overlap by at least 0.34 eV. Without it there is none, as they overlap by at least 0.35 eV. The two overlaps come from different k-points, so a change in them needn't all be the coupling's."]}, "run_times": {"relaxation_and_ground_state": ["The learned potential PET-MAD, first guess at the structure, which DFT may not use (14 atoms): 16 s on 4 vCPUs (Intel Xeon).", "r²SCAN+rVV10 single point, 11 runs: from 8 s (14 atoms, 81 k-points, light settings) to 3.6 min (28 atoms, 40 k-points, spin-polarised, light settings) on 16 vCPUs, summing to 11 min.", "r²SCAN+rVV10 relaxation, 3 runs (14 atoms): from 94 s (36 k-points, 4 steps) to 2.2 min (192 k-points, 4 steps) on 16 vCPUs, summing to 5.4 min.", "r²SCAN+rVV10 single point with band energies, 3 runs (14 atoms, 96 k-points): from 24 s (bands at 44 k-points) to 92 s (bands at 131 k-points) on 16 vCPUs, summing to 2.6 min.", "r²SCAN+rVV10 single point with density of states (14 atoms, 48 k-points, 384-point k-mesh for the density of states): 96 s on 16 vCPUs (Intel Xeon).", "r²SCAN+rVV10+SOC single point with density of states (14 atoms, 48 k-points, 384-point k-mesh for the density of states): 20 min on 16 vCPUs (Intel Xeon).", "r²SCAN+rVV10+SOC single point with band energies (14 atoms, 48 k-points, bands at 13 k-points): 1.9 min on 16 vCPUs (AMD EPYC).", "Together these used 11 vCPU-hours."]}}